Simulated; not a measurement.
{"formula": "ZrTiCSb", "space_group": "P-3m1", "property": "Bader charges", "method": {"name": "r²SCAN, with Bader's analysis of the density", "program": "our DFT code", "known_error": "In our tests on over 100 crystals, our DFT code's and VASP's mean charges of an element differed by 0.01 e in the median, and by about 0.3 e at most, in perchlorates, where our DFT code's match a calculation with all the electrons."}, "notes": ["Sites are numbered by element in the order of the structure's list, and are given only where an element's atoms differ by 0.05 e or more.", "A Bader charge is not an oxidation state: in a salt it's usually smaller, and in an alloy it also counts how the atoms share the space.", "Our own script averages the atoms' charges, and gives any maximum of the density on a bond between two like atoms of a non-metal or metalloid to those atoms.", "Electrons between the atoms, as in an electride, count as an atom's unless the density has a maximum there.", "The values leave out spin–orbit coupling."], "values": {"mean_charges_e": {"Zr": 1.62, "Ti": 1.51, "C": -2.14, "Sb": -0.99}, "charges_of_unlike_sites_e": {"C1": -2.19, "C2": -2.09}, "mean_basin_volumes_Å3": {"Zr": 13.6, "Ti": 9.9, "C": 14.8, "Sb": 27.4}}, "structure": {"cell": {"a": 3.349, "c": 13.555}, "sites": [["Zr", "2d", "1/3", "2/3", 0.0924], ["Ti", "2d", "1/3", "2/3", 0.4218], ["C", "1a", 0, 0, 0], ["C", "1b", 0, 0, 0.5], ["Sb", "2d", "1/3", "2/3", 0.7353]], "relaxed_in": "r²SCAN", "starting_structure": "a calculated one from the Open Quantum Materials Database"}, "ground_state": {"method": "r²SCAN", "program": "our DFT code", "energy_above_hull_meV_per_atom": 85, "magnetic_order": "none"}, "run_times": {"this_property": ["Our DFT code, r²SCAN single point with Bader charges (8 atoms, 900 k-points): 21 s on 4 vCPUs (AMD EPYC)."]}}